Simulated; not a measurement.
{"formula": "KGdS2", "space_group": "R-3m", "property": "effective masses", "method": {"name": "r²SCAN+rVV10 without spin–orbit coupling or phonons, as the bare bands' conductivity masses, averaged over each edge's carriers at 300 K", "program": "The DFT code and BoltzTraP2 26.3.1", "known_error": "We have no test on magnets, whose masses depend strongly on the functional."}, "notes": ["A carrier's mass is the harmonic mean over directions.", "The distance to the next band is the least at one k-point, among the states within 0.1 eV of the edge.", "The masses are averaged over magnetic domains.", "Spin–orbit coupling on its heavy atoms can change the masses markedly.", "The moments are held in their order, which a real crystal may have lost at 300 K. Another order, even of nearly the same energy, can halve or double a heavy mass.", "The remaining notes are on the crystal's structure and ground state.", "The gap in r²SCAN+rVV10 is typically 20 to 30% too narrow, by our tests.", "r²SCAN+rVV10 can choose the wrong magnetic order, or give one to a crystal that really has none."], "structure": {"cell": {"a": 4.07, "c": 21.799}, "sites": [["K", "3a", 0, 0, 0], ["Gd", "3b", 0, 0, 0.5], ["S", "6c", 0, 0, 0.2353]], "relaxed_in": "r²SCAN+rVV10", "starting_structure": "a measured one from the Crystallography Open Database"}, "values": {"electron_mass_mₑ": 0.68, "electron_masses_by_direction_mₑ": {"in the ab plane": 0.64, "along c": 0.79}, "electron_density_of_states_mass_mₑ": 1.2, "effective_density_of_conduction_states_at_300_K_per_cm3": 3.5e+19, "distance_to_the_next_conduction_band_of_its_spin_eV": 0.04, "hole_mass_mₑ": 0.97, "hole_masses_by_direction_mₑ": {"in the ab plane": 0.7, "along c": 3.8}, "hole_density_of_states_mass_mₑ": 1.7, "effective_density_of_valence_states_at_300_K_per_cm3": 5.4e+19, "distance_to_the_next_valence_band_of_its_spin_eV": 0.0}, "ground_state": {"method": "r²SCAN+rVV10", "program": "dft", "energy_above_hull_meV_per_atom": 0, "magnetic_order": "antiferromagnetic"}, "notes_on_the_results": {"notes": ["The magnetic cell is twice as large as the crystal's primitive cell. That folds the bands, so the next band can be the same one, brought from another wavevector.", "The remaining notes are on the crystal's structure and ground state.", "An estimate puts this formula's other structure higher. It rests on a stored DFT result in the DFT code's r²SCAN, shifted by a fit to the scale of the DFT code's r²SCAN+rVV10. Only the shift depends on a structure that a learned potential relaxed."]}, "run_times": {"this_property": ["r²SCAN+rVV10 single point with band energies, 5 runs (8 atoms, 200 k-points, spin-polarised): from 10 s (bands at 75 k-points) to 20 s (bands at 281 k-points) on 16 vCPUs (AMD EPYC), summing to 78 s.", "BoltzTraP2, band interpolation and Boltzmann transport (8 atoms, 10 bands, 582 irreducible k-points): 9 s on 4 vCPUs (Intel Xeon).", "Together these used 21 vCPU-minutes."]}}